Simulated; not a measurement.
{"formula": "WMo3Se2S6", "space_group": "P-6m2", "property": "large polarons", "method": {"name": "r²SCAN+rVV10, by Fröhlich's model and Feynman's solution of it, from the band masses, the Born charges and the vibrations at Γ, with the response to a field in r²SCAN", "program": "dft", "known_error": "In our tests on six simple semiconductors and halides, the electrons' coupling lay within 20% of the value that follows from measurements in five (listed by Devreese, arXiv:cond-mat/0004497) and was half of it in CuCl (whose measured phonon we took from memory), and holes, edges of d or f bands and compounds of Pb, Bi or Po weren't tested."}, "notes": ["Spin–orbit coupling is left out. Where an edge is made of the levels of W or Se, other than s levels, it can change that carrier's mass severalfold, and the other values change with the mass.", "Masses are in electron masses, at the polar phonons' energy from each band edge, and α is the Fröhlich coupling. The model leaves out short-range forces, which can trap a carrier whatever its α."], "caution": "Some of these results are doubtful; see the notes after them.", "structure": {"cell": {"a": 3.203, "c": 25.239}, "sites": [["W", "1a", 0, 0, 0], ["Mo", "1b", 0, 0, 0.5], ["Mo", "2h", "1/3", "2/3", 0.2459], ["Se", "2h", "1/3", "2/3", 0.4329], ["S", "2g", 0, 0, 0.1846], ["S", "2g", 0, 0, 0.3072], ["S", "2h", "1/3", "2/3", 0.0615]], "relaxed_in": "r²SCAN+rVV10", "starting_structure": "a calculated one from the Alexandria database"}, "values": {"electron_frohlich_coupling": null, "electron_polaron_binding_meV": null, "electron_polaron_mass_m_e": null, "hole_frohlich_coupling": 0.017, "hole_polaron_binding_meV": 0.67, "hole_polaron_mass_m_e": 0.89, "mean_longitudinal_polar_phonon_meV": 40}, "ground_state": {"method": "r²SCAN+rVV10", "program": "dft", "energy_above_hull_meV_per_atom": 10, "magnetic_order": "none"}, "notes_on_the_results": {"notes": ["ε∞ is 11.84 and ε₀ is 12.0, and 1/ε∞ − 1/ε₀, as a mean over directions, is 0.000956. The longitudinal polar modes that screen most lie between 37 and 47 meV.", "Electrons, at K: by our interpolation, one of their bands is flat, or curves the other way, in some direction, so no mass is given, and the model isn't applied.", "Holes, at Γ: the conductivity mass is 0.88, and α uses ⟨√m⟩² = 0.87. Summed over the polar modes, α is 0.02, and with a mean phonon of 40 meV the length √(ħ/2mω) is 10.5 Å. The polaron is bound by 0.67 meV, and its mass is 0.89. By direction and band, the masses run from about 0.65 to 2.2 or more, so one mass stands for them only roughly.", "Each band within 0.12 eV of an edge is calculated out to 0.4 Å⁻¹ from it, and interpolated smoothly between the calculated directions. The conductivity mass is from the carriers' mean squared speed in those bands, by Boltzmann's weights. Their kT is set to two fifths of the phonons' energy, so that a parabolic band's current would be carried at that energy.", "For the coupling and the range of masses, a band is taken as a parabola in each direction, which understates α and the polaron's mass where it flattens further out. Where it doesn't reach the phonons' energy, the parabola is fitted where it comes nearest to that, and is rough. In the coupling, a split-off band counts by its Boltzmann factor at 300 K, or is left out if it's over 0.04 eV away and flat in some direction. A polaron's mass is the conductivity mass times the factor that Feynman's whole solution gives for the ellipsoid that best fits its band.", "The lowest vibration at Γ, at 17 cm⁻¹, is too near zero to tell whether the crystal would distort.", "With so narrow a calculated gap, ε∞ and a light band's mass can be far off, and the polarons' values with them.", "The remaining notes are on the crystal's structure and ground state.", "The crystal's relaxation began in space group P3m1 with 12 atoms in the primitive cell, and ended within 0.03 Å of the higher symmetry of space group P-6m2.", "At its size, the gap in r²SCAN+rVV10 is typically 20 to 40% too narrow, by our tests, and can be under half the real one."]}, "run_times": {"this_property": ["r²SCAN+rVV10 finite-difference Γ-point phonons with their ground state (12 atoms, 200 k-points): 1.8 min on 16 vCPUs (AMD EPYC).", "r²SCAN DFPT permittivity and Born charges with their ground state (12 atoms, 200 k-points, further k-points of its own for the field's response): 38 s on 16 vCPUs (AMD EPYC).", "r²SCAN+rVV10 single point with band energies, 2 runs (12 atoms, 200 k-points): 9 s (bands at 42 k-points) and 13 s (bands at 56 k-points) on 16 vCPUs (AMD EPYC).", "r²SCAN+rVV10 single point with band energies (12 atoms, 200 k-points, bands at 169 k-points): 44 s on 4 vCPUs (Intel Xeon).", "Together these used 47 vCPU-minutes."]}}